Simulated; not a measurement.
{"formula": "Sr4Cu3Si", "space_group": "Pmm2", "property": "Bader charges", "method": {"name": "r²SCAN, with Bader's analysis of the density", "program": "our DFT code", "known_error": "In our tests on over 100 crystals, our DFT code's and VASP's mean charges of an element differed by 0.01 e in the median, and by about 0.3 e at most, in perchlorates, where our DFT code's match a calculation with all the electrons."}, "notes": ["Sites are numbered by element in the order of the structure's list, and are given only where an element's atoms differ by 0.05 e or more.", "A Bader charge is not an oxidation state: in a salt it's usually smaller, and in an alloy it also counts how the atoms share the space.", "Our own script averages the atoms' charges, and gives any maximum of the density on a bond between two like atoms of a non-metal or metalloid to those atoms.", "Electrons between the atoms, as in an electride, count as an atom's unless the density has a maximum there."], "caution": "The crystal's structure or ground state is in some doubt; see the notes after the results.", "values": {"mean_charges_e": {"Sr": 1.24, "Cu": -1.16, "Si": -1.46}, "charges_of_unlike_sites_e": {"Sr1": 1.28, "Sr2": 1.19, "Sr3": 1.24, "Sr4": 1.23, "Cu1": -1.21, "Cu2": -1.06, "Cu3": -1.22}, "mean_basin_volumes_Å3": {"Sr": 23.6, "Cu": 32.0, "Si": 36.0}}, "structure": {"cell": {"a": 4.378, "b": 4.672, "c": 11.058}, "sites": [["Sr", "1a", 0, 0, 0], ["Sr", "1b", 0, 0.5, 0.4991], ["Sr", "1c", 0.5, 0, 0.7159], ["Sr", "1d", 0.5, 0.5, 0.2134], ["Cu", "1a", 0, 0, 0.3077], ["Cu", "1b", 0, 0.5, 0.8207], ["Cu", "1c", 0.5, 0, 0.4067], ["Si", "1d", 0.5, 0.5, 0.9069]], "relaxed_in": "r²SCAN", "starting_structure": "a calculated one from the Alexandria database"}, "ground_state": {"method": "r²SCAN", "program": "our DFT code", "energy_above_hull_meV_per_atom": 57, "magnetic_order": "ferromagnetic", "kind_of_order_is_decided_in_this_method": false}, "notes_on_the_results": {"notes": ["The remaining notes are on the crystal's structure and ground state.", "The magnetic order is undecided, since no order with opposed spins was tried. DFT often gives a metal weak moments that the real one lacks, so this one's may not be real."]}, "run_times": {"this_property": ["Our DFT code, r²SCAN single point with Bader charges (8 atoms, 384 k-points, spin-polarised): 75 s on 16 vCPUs (AMD EPYC)."]}}